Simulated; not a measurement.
{"formula": "CdMnGa4S8", "space_group": "P-4", "property": "orbital make-up of the electronic states", "method": {"name": "r²SCAN, with Löwdin's projections of the states", "program": "our DFT code", "known_error": "In our tests on 61 crystals, our DFT code and VASP agreed within 0.05 eV on a centre and 1 point on a share nine times in ten, but another choice of orbitals often changes a share by 10 to 60% of itself, and typically moves a centre by 0.1 eV, or by 0.3 for an early metal's d and 0.7 for a metal's p."}, "notes": ["Our DFT code projects the states on free atoms' orbitals, made orthogonal by Löwdin's method, and our own script averages over energy, so counts and shares are approximate.", "A shell's centre is the mean energy of the middle 80% of its filled states, over all its element's atoms, and its marks are the means around their 10% and 90% points. Its count includes its share of the bonds, so a formally empty shell has one too.", "In our tests against measurement (in arXiv:1505.05245 and arXiv:2007.11150), r²SCAN put the d states of Zn and Cd 1.6 to 3.2 eV too high.", "Energies are from the valence-band top, and states are counted down to −12 eV, or −17 for Cd 4d, Ga 4s, Ga 4p and S 3p. A shell may have gaps between its marks, so its centre is a mean and needn't be a level. Weight in a distant band can pull a mark far out, and the centre too.", "The shares of the highest filled and the lowest empty state are means over any states that are degenerate with them. Those within 0.3 eV can differ, since a flatter band nearby can outweigh that state.", "The rest of the states lies in shells that aren't named, such as most elements' outer s, or in no orbital, as between the atoms. Most metals' empty p shells aren't projected on, so their neighbours' counts and shares take in part of that weight.", "The remaining notes are on the crystal's structure and ground state.", "r²SCAN can choose the wrong magnetic order, or give one to a crystal that really has none."], "caution": "The crystal's structure or ground state is in some doubt; see the notes after the results.", "structure": {"cell": {"a": 5.527, "c": 10.248}, "sites": [["Cd", "1a", 0, 0, 0], ["Mn", "1d", 0.5, 0.5, 0.5], ["Ga", "1b", 0, 0, 0.5], ["Ga", "1c", 0.5, 0.5, 0], ["Ga", "2g", 0, 0.5, 0.2524], ["S", "4h", 0.2359, 0.2412, 0.3707], ["S", "4h", 0.2695, 0.2684, 0.863]], "relaxed_in": "r²SCAN", "starting_structure": "a calculated one, made by putting other elements into a structure from the Materials Project or the Crystallography Open Database and relaxing it with the learned potential PET-OMat"}, "values": {"filled_shells": {"Cd 4d": {"electrons_per_atom": 10.0, "centre_eV": -7.77, "lower_mark_eV": -7.9, "upper_mark_eV": -7.3}, "Mn 3d": {"electrons_per_atom": 5.3, "centre_eV": -2.26, "lower_mark_eV": -3.6, "upper_mark_eV": -0.5}, "Ga 4s": {"electrons_per_atom": 1.0, "centre_eV": -7.58, "lower_mark_eV": -13.3, "upper_mark_eV": -4.4}, "Ga 4p": {"electrons_per_atom": 1.7, "centre_eV": null, "lower_mark_eV": null, "upper_mark_eV": -1.8}, "S 3p": {"electrons_per_atom": 4.7, "centre_eV": -2.36, "lower_mark_eV": -5.3, "upper_mark_eV": -0.6}}, "shares_within_0.3_eV_of_the_valence_band_top_percent": {"S 3p": 73, "Mn 3d": 21, "Ga 4p": 2, "the rest": 3}, "shares_within_0.3_eV_of_the_conduction_band_bottom_percent": {"Mn 3d": 60, "Ga 4s": 13, "S 3p": 10, "Ga 4p": 3, "the rest": 14}, "shares_of_the_highest_filled_state_percent": {"S 3p": 72, "Mn 3d": 23, "Ga 4p": 2, "the rest": 3}, "shares_of_the_lowest_empty_state_percent": {"Mn 3d": 26, "Ga 4s": 22, "S 3p": 12, "Ga 4p": 1, "the rest": 39}}, "ground_state": {"method": "r²SCAN", "program": "our DFT code", "energy_above_hull_meV_per_atom": 1, "magnetic_order": "antiferromagnetic"}, "notes_on_the_results": {"notes": ["Part of Ga 4p lies far down, among the s bands, which pull its lower mark down to −12.6 eV, and can pull its centre too, which comes out at −6.04 eV, so neither is given as a value.", "The remaining notes are on the crystal's structure and ground state.", "Without a U, the gap in r²SCAN of a compound with moments on an open d shell can be several times too narrow."]}, "run_times": {"this_property": ["Our DFT code, r²SCAN single point with density of states (28 atoms, 45 k-points, 360-point k-mesh for the density of states, spin-polarised): 9.9 min on 16 vCPUs (Intel Xeon)."]}}